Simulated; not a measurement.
{"formula": "RhIr4Ga5", "space_group": "P4/mmm", "property": "relaxed structure and formation energy", "method": {"name": "r²SCAN", "program": "our DFT code", "known_error": "On alloys and other crystals with few anions or none in our tests, it missed measured formation enthalpies by 0.05 eV per atom and volumes by 1.5% on average. Its competing phases and elements may have used any of our builds. Put on one zero, their energies agreed within 0.13 meV per atom in nine of ten, but about one magnetic run in fifty ended in another state."}, "notes": ["A learned potential took the relaxation's first steps, and DFT finished it. No distortion of lower symmetry was looked for, except any that an order of spins or orbitals brings, so the crystal may be unstable against one.", "The values with spin–orbit coupling rest on a further run, with no atom moved. All the others leave it out. In our tests on six compounds, our DFT code and VASP differed by 0.01 eV per atom on average in the coupling's effect on the formation energy.", "The hull is built from a list of measured and predicted phases of these elements, in the same method. Most of those were relaxed by a learned potential and then loosely by DFT, which in a few left the potential's cell as it was.", "In our tests the cohesive energies of 22 transition metals missed by 0.4 eV per atom on average, and a compound carries its elements' errors in proportion.", "The states at the Fermi level are averaged over about 0.1 eV.", "A label such as Ir1 counts that element's sites, in the structure's order.", "The formation energy is relative to fcc Rh, fcc Ir and α-Ga.", "Our list of phases has no other structure of this formula, so none was compared."], "values": {"formation_energy_eV_per_atom": -0.492, "energy_above_hull_meV_per_atom": 7, "cohesive_energy_eV_per_atom": 5.31, "band_gap_eV": 0.0, "states_at_fermi_level_per_eV_per_atom": 0.26, "unenhanced_sommerfeld_coefficient_mJ_per_K2_per_mol_of_atoms": 0.61, "density_g_per_cm3": 14.7, "volume_Å3_per_atom": 13.79, "magnetic_order": "none", "formation_energy_with_spin_orbit_eV_per_atom": -0.47, "band_gap_with_spin_orbit_eV": 0.0, "states_at_fermi_level_with_spin_orbit_per_eV_per_atom": 0.26, "dimensions_of_bonding": 3, "is_polar": false, "nearest_neighbours_Å": {"Rh–Ga": 2.59, "Ir–Ga": 2.61}, "neighbours": {"Rh": "8 Ga at 2.59 Å, 2 Ir at 3.01 Å and 4 Rh at 3.02 Å", "Ir1": "8 Ga (4 at 2.61 and 4 at 2.63 Å), 1 Rh at 3.01 Å and 5 Ir (4 at 3.02 and 1 at 3.03 Å)", "Ir2": "8 Ga at 2.62 Å and 6 Ir (4 at 3.02 and 2 at 3.03 Å)", "Ga1": "8 Ir at 2.62 Å and 6 Ga (4 at 3.02 and 2 at 3.04 Å)", "Ga2": "4 Rh at 2.59 Å, 4 Ir at 2.63 Å and 6 Ga (1 at 2.95, 4 at 3.02 and 1 at 3.05 Å)", "Ga3": "8 Ir (4 at 2.61 and 4 at 2.62 Å) and 6 Ga (4 at 3.02, 1 at 3.04 and 1 at 3.05 Å)"}, "lowest_mixture_of_other_formulas": [{"formula": "IrGa", "space_group": "C2/m", "share_of_atoms": 0.6, "formation_energy_eV_per_atom": -0.441, "structure_is_by_analogy": true}, {"formula": "RhIrGa2", "space_group": "Fm-3m", "share_of_atoms": 0.4, "formation_energy_eV_per_atom": -0.586, "structure_is_from": "the Materials Project"}], "energy_above_that_mixture_meV_per_atom": 7}, "structure": {"cell": {"a": 3.02, "c": 15.12}, "sites": [["Rh", "1a", 0, 0, 0], ["Ir", "2g", 0, 0, 0.1991], ["Ir", "2g", 0, 0, 0.3998], ["Ga", "1d", 0.5, 0.5, 0.5], ["Ga", "2h", 0.5, 0.5, 0.0975], ["Ga", "2h", 0.5, 0.5, 0.2989]], "relaxed_in": "r²SCAN", "before_relaxation": {"source": "a calculated one from the Alexandria database", "space_group": "P4/mmm", "cell": {"a": 3, "c": 15.84}, "sites": [["Rh", "1a", 0, 0, 0], ["Ir", "2g", 0, 0, 0.1979], ["Ir", "2g", 0, 0, 0.3991], ["Ga", "1d", 0.5, 0.5, 0.5], ["Ga", "2h", 0.5, 0.5, 0.098], ["Ga", "2h", 0.5, 0.5, 0.2989]]}}, "notes_on_the_results": {"notes": ["The IrGa in the mixture lies 11 meV per atom below a measured form, which is in space group Pm-3m (COD 1523837).", "The relaxed crystal is itself among the listed phases, one from Alexandria.", "No lower state came from starting with parallel or opposed spins.", "Its electrons could fill whole bands, but these overlap the next by at least 0.84 eV."]}, "run_times": {"relaxation_and_ground_state": ["The learned potential PET-MAD, first guess at the structure, which DFT may not use (10 atoms): 11 s on 4 vCPUs (AMD EPYC).", "Our DFT code, r²SCAN single point, 9 runs: from 9 s (10 atoms, 256 k-points, light settings) to 35 s (20 atoms, 128 k-points, spin-polarised, light settings) on 4 vCPUs (AMD EPYC), summing to 3.1 min.", "Our DFT code, r²SCAN single point (20 atoms, 128 k-points, spin-polarised, light settings): 14 s on 16 vCPUs (AMD EPYC).", "Our DFT code, r²SCAN relaxation (10 atoms, 288 k-points, 5 steps): 22 s on 4 vCPUs (AMD EPYC).", "Our DFT code, r²SCAN relaxation (10 atoms, 676 k-points, 4 steps): 10 s on 16 vCPUs (AMD EPYC).", "Our DFT code, r²SCAN single point with band energies (10 atoms, 324 k-points, bands at 162 k-points): 10 s on 16 vCPUs (AMD EPYC).", "Our DFT code, r²SCAN single point with density of states (10 atoms, 162 k-points, 1,296-point k-mesh for the density of states): 21 s on 4 vCPUs (AMD EPYC).", "Our DFT code, r²SCAN+SOC single point with density of states (10 atoms, 162 k-points, 1,296-point k-mesh for the density of states): 25 s on 16 vCPUs (AMD EPYC).", "Together these used 32 vCPU-minutes."]}}